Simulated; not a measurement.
{"formula": "Au2Zn8In", "space_group": "C2/m", "property": "plasma frequency and Fermi velocity", "method": {"name": "r²SCAN", "program": "The DFT code and BoltzTraP2 26.3.1", "known_error": "In our tests on 28 metals, its plasma frequencies missed the measured ones by 13% in the median and were mostly too high, most of all in the magnets Fe and FeSn, at 1.7 and 2.6 times the measured."}, "notes": ["BoltzTraP2 interpolated the bands from 6910 irreducible k-points. The sums over the Fermi surface are at 300 K, without spin–orbit coupling. The plasma frequency is Drude's, unscreened. All electrons are taken to have one mean free path λ, which isn't calculated. Correlations that make electrons heavier are left out."], "values": {"plasma_frequency_eV": 6.55, "rms_fermi_velocity_1e5_m_per_s": 10.4, "resistivity_times_mean_free_path_1e-16_ohm_m2": 12.8, "lowest_plasma_frequency_eV": 5.3, "highest_plasma_frequency_eV": 7.16, "resistivity_times_mean_free_path_along_best_axis_1e-16_ohm_m2": 11.1, "resistivity_times_mean_free_path_along_worst_axis_1e-16_ohm_m2": 17.9}, "structure": {"cell": {"a": 12.657, "b": 5.717, "c": 5.174, "beta": 99.56}, "sites": [["Au", "4i", 0.244, 0, 0.2854], ["Zn", "4i", 0.2484, 0, 0.7951], ["Zn", "4i", 0.4319, 0, 0.1413], ["Zn", "8j", 0.0924, 0.2533, 0.4387], ["In", "2a", 0, 0, 0]], "relaxed_in": "r²SCAN", "starting_structure": "a calculated one from the Alexandria database"}, "ground_state": {"method": "r²SCAN", "program": "dft", "energy_above_hull_meV_per_atom": 109, "magnetic_order": "none"}, "notes_on_the_results": {"notes": ["The plasma frequency is 7.16 eV along b, 7.03 at 24° from the normal to the ab plane and 5.30 at 3° from [10−1], with a root mean square of 6.55. On their own k-mesh, these sums have 0.25 states per eV and atom at the Fermi level.", "The resistivity times λ is 11.1 × 10⁻¹⁶ Ω m² at 24° from the normal to the ab plane, 11.4 along b and 17.9 at 4° from [10−1], with a harmonic mean of 12.8."]}, "run_times": {"this_property": ["r²SCAN single point with band energies, 13 runs (11 atoms, 280 k-points): from 13 s (bands at 119 k-points) to 53 s (bands at 1,224 k-points) on 16 vCPUs, summing to 6.0 min.", "BoltzTraP2, band interpolation and Boltzmann transport, 4 runs (11 atoms): from 12 s (6 bands, 860 irreducible k-points) to 33 s (6 bands, 2,448 irreducible k-points) on 4 vCPUs (Intel Xeon), summing to 75 s.", "BoltzTraP2, band interpolation and Boltzmann transport (11 atoms, 6 bands, 6,910 irreducible k-points): 1.9 min on 32 vCPUs (Intel Xeon).", "Together these used 2.7 vCPU-hours."]}}